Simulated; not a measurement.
{"formula": "SrAs2", "space_group": "Pnma", "property": "Bader charges", "method": {"name": "r²SCAN+rVV10, with Bader's analysis of the density", "program": "our DFT code", "known_error": "In our tests on over 100 crystals, our DFT code's and VASP's mean charges of an element differed by 0.01 e in the median, and by about 0.3 e at most, in perchlorates, where our DFT code's match a calculation with all the electrons."}, "notes": ["Sites are numbered by element in the order of the structure's list, and are given only where an element's atoms differ by 0.05 e or more.", "A Bader charge is not an oxidation state: in a salt it's usually smaller, and in an alloy it also counts how the atoms share the space.", "Our own script averages the atoms' charges, and gives any maximum of the density on a bond between two like atoms of a non-metal or metalloid to those atoms.", "Electrons between the atoms, as in an electride, count as an atom's unless the density has a maximum there."], "structure": {"cell": {"a": 7.14, "b": 3.842, "c": 11.178}, "sites": [["Sr", "4c", 0.1885, 0.25, 0.124], ["As", "4c", 0.1404, 0.25, 0.4129], ["As", "4c", 0.1672, 0.25, 0.835]], "relaxed_in": "r²SCAN+rVV10", "starting_structure": "a calculated one from the Alexandria database"}, "values": {"mean_charges_e": {"Sr": 1.39, "As": -0.7}, "charges_of_unlike_sites_e": {"As1": -0.57, "As2": -0.82}, "mean_basin_volumes_Å3": {"Sr": 19.1, "As": 28.8}}, "ground_state": {"method": "r²SCAN+rVV10", "program": "our DFT code", "energy_above_hull_meV_per_atom": 26, "magnetic_order": "none"}, "run_times": {"this_property": ["Our DFT code, r²SCAN+rVV10 single point with Bader charges (12 atoms, 270 k-points): 15 s on 16 vCPUs (AMD EPYC)."]}}